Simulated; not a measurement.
{"formula": "Rb2CaCdP2", "space_group": "Ibam", "property": "electric field gradients and quadrupole couplings", "method": {"name": "r²SCAN+rVV10", "program": "dft", "known_error": "In our tests on 74 crystals, 83 quadrupole couplings of various elements lay typically 10% from the measured ones, and within 25% four times in five, though small ones can be far off."}, "notes": ["The gradients are for atoms at rest. Vzz is the tensor's principal value of largest size. A coupling is the size of eQVzz/h, for the isotope's tabulated quadrupole moment Q (Stone, IAEA, INDC(NDS)-0833, 2021).", "The remaining notes are on the crystal's structure and ground state.", "The gap in r²SCAN+rVV10 is typically 20 to 30% too narrow, by our tests."], "values": {"sites": {"Rb": {"Vzz_1e21_V_per_m2": -3.35, "asymmetry": 0.4, "Vzz_axis": "at 25° to its shortest bond (to P)", "isotope": "87Rb", "quadrupole_coupling_size_MHz": 10.8, "highest_NQR_line_MHz": 5.55}, "Ca": {"Vzz_1e21_V_per_m2": 2.74, "asymmetry": 0.07, "isotope": "43Ca", "quadrupole_coupling_size_MHz": 2.71, "highest_NQR_line_MHz": 0.579}, "Cd": {"Vzz_1e21_V_per_m2": -3.21, "asymmetry": 0.78}, "P": {"Vzz_1e21_V_per_m2": -5.32, "asymmetry": 0.6}}}, "structure": {"cell": {"a": 6.699, "b": 15.554, "c": 6.793}, "sites": [["Rb", "8j", 0.2284, 0.3183, 0], ["Ca", "4a", 0, 0, 0.25], ["Cd", "4b", 0.5, 0, 0.25], ["P", "8j", 0.2371, 0.5928, 0]], "relaxed_in": "r²SCAN+rVV10", "starting_structure": "a calculated one from the Alexandria database"}, "ground_state": {"method": "r²SCAN+rVV10", "program": "dft", "energy_above_hull_meV_per_atom": 0, "magnetic_order": "none"}, "run_times": {"this_property": ["r²SCAN+rVV10 single point with electric field gradients (12 atoms, 120 k-points): 46 s on 4 vCPUs (Intel Xeon)."]}}